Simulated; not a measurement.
{"series": "dissociative adsorption, as the crystal changes (reaction: SiH₃CH₃(g) → SiH₃* + CH₃*; face: (110); cover of the other sites: H; site: two bonded surface atoms)", "what_changes": "the crystal", "about": "These values are gathered from the members' own records, and the series may have further members that aren't given here. A pair of members is compared in the methods that have both. The methods disagree on it if two put it in opposite orders, each by more than any stated margin, and it's otherwise too close to tell if one is within that margin. Signs are counted likewise. A percentage is null where the mean size is within the margin. Agreement between methods doesn't show that they're right.", "quantities": [{"quantity": "the barrier from the lowest earlier minimum on the surface to the saddle, in eV", "methods_and_checks": ["Plane-wave PAW DFT on slabs in the DFT code, with no zero-point terms. A learned potential proposed the structures, r²SCAN+rVV10 converged them, and any other method is a single point on those. This sort of step missed our check against measurements. Against 3 measured activation energies of hydrides' and HCl's sticking on Si(001) and Ge(001), with zero-point terms added and the lowest of our mechanisms for each, r²SCAN+rVV10 was off by 0.33 eV on average (98% of their mean size), and too low in each. On the same structures the error was 0.26 eV (77%) in HSE06-D3(BJ), 0.21 eV (62%) in rev-vdW-DF2, 0.19 eV (57%) in RPBE. An apparent activation energy of sticking is only a rough measure of the saddle's energy from the gas. RPBE has no dispersion term, so can put a state that dispersion binds, as it does a large adsorbed molecule, far too high. The methods' agreement is therefore also counted without it. A value “on a cluster” is a hybrid's on the slab, corrected to the named method on a cluster that is cut from it, and so isn't independent of that hybrid's."], "members": [{"member": "Ge, at two bonded surface atoms (bare Ge and bare Ge)", "r²SCAN+rVV10": 1.62, "CCSD(T) on a cluster": 1.73, "HSE06-D3(BJ)": 1.65, "rev-vdW-DF2": 1.69, "RPBE": 1.87, "ωB97M-V on a cluster": 1.73}, {"member": "Si, at two bonded surface atoms (bare Si and bare Si)", "r²SCAN+rVV10": 1.29, "CCSD(T) on a cluster": 1.42, "HSE06-D3(BJ)": 1.29, "rev-vdW-DF2": 1.32, "RPBE": 1.38, "ωB97M-V on a cluster": 1.4}], "agreement": {"margin": 0.03, "all methods but CCSD(T) on a cluster and RPBE and ωB97M-V on a cluster": {"on_each_member's_sign": {"agree": 2, "disagree": 0}, "on_each_pair's_order": {"agree": 1, "disagree": 0}}, "all methods": {"on_each_member's_sign": {"agree": 2, "disagree": 0}, "on_each_pair's_order": {"agree": 1, "disagree": 0}}, "HSE06-D3(BJ) against r²SCAN+rVV10": {"on_each_member's_sign": {"agree": 2, "disagree": 0}, "on_each_pair's_order": {"agree": 1, "disagree": 0}, "mean_difference": 0.015, "mean_absolute_difference_as_percent_of_the_mean_size": 1.0, "mean_absolute_difference_in_changes_between_members_as_percent_of_their_mean_size": 9.1}, "rev-vdW-DF2 against r²SCAN+rVV10": {"on_each_member's_sign": {"agree": 2, "disagree": 0}, "on_each_pair's_order": {"agree": 1, "disagree": 0}, "mean_difference": 0.05, "mean_absolute_difference_as_percent_of_the_mean_size": 3.4, "mean_absolute_difference_in_changes_between_members_as_percent_of_their_mean_size": 12.1}, "CCSD(T) on a cluster against r²SCAN+rVV10": {"on_each_member's_sign": {"agree": 2, "disagree": 0}, "on_each_pair's_order": {"agree": 1, "disagree": 0}, "mean_difference": 0.12, "mean_absolute_difference_as_percent_of_the_mean_size": 8.2, "mean_absolute_difference_in_changes_between_members_as_percent_of_their_mean_size": 6.1}, "RPBE against r²SCAN+rVV10": {"on_each_member's_sign": {"agree": 2, "disagree": 0}, "on_each_pair's_order": {"agree": 1, "disagree": 0}, "mean_difference": 0.17, "mean_absolute_difference_as_percent_of_the_mean_size": 11.7, "mean_absolute_difference_in_changes_between_members_as_percent_of_their_mean_size": 48.5}, "ωB97M-V on a cluster against r²SCAN+rVV10": {"on_each_member's_sign": {"agree": 2, "disagree": 0}, "on_each_pair's_order": {"agree": 1, "disagree": 0}, "mean_difference": 0.11, "mean_absolute_difference_as_percent_of_the_mean_size": 7.6, "mean_absolute_difference_in_changes_between_members_as_percent_of_their_mean_size": 0.0}}}, {"quantity": "the largest rise on the whole way from the reactants to the products, any desorption included, in eV", "methods_and_checks": ["Plane-wave PAW DFT on slabs in the DFT code, with no zero-point terms. A learned potential proposed the structures, r²SCAN+rVV10 converged them, and any other method is a single point on those. This sort of step missed our check against measurements. Against 3 measured activation energies of hydrides' and HCl's sticking on Si(001) and Ge(001), with zero-point terms added and the lowest of our mechanisms for each, r²SCAN+rVV10 was off by 0.33 eV on average (98% of their mean size), and too low in each. On the same structures the error was 0.26 eV (77%) in HSE06-D3(BJ), 0.21 eV (62%) in rev-vdW-DF2, 0.19 eV (57%) in RPBE. An apparent activation energy of sticking is only a rough measure of the saddle's energy from the gas. RPBE has no dispersion term, so can put a state that dispersion binds, as it does a large adsorbed molecule, far too high. The methods' agreement is therefore also counted without it. A value “on a cluster” is a hybrid's on the slab, corrected to the named method on a cluster that is cut from it, and so isn't independent of that hybrid's."], "members": [{"member": "Ge, at two bonded surface atoms (bare Ge and bare Ge)", "r²SCAN+rVV10": 1.62, "CCSD(T) on a cluster": 1.73, "HSE06-D3(BJ)": 1.65, "rev-vdW-DF2": 1.69, "RPBE": 2.05, "ωB97M-V on a cluster": 1.73}, {"member": "Si, at two bonded surface atoms (bare Si and bare Si)", "r²SCAN+rVV10": 1.29, "CCSD(T) on a cluster": 1.42, "HSE06-D3(BJ)": 1.29, "rev-vdW-DF2": 1.32, "RPBE": 1.49, "ωB97M-V on a cluster": 1.4}], "agreement": {"margin": 0.03, "all methods but CCSD(T) on a cluster and RPBE and ωB97M-V on a cluster": {"on_each_member's_sign": {"agree": 2, "disagree": 0}, "on_each_pair's_order": {"agree": 1, "disagree": 0}}, "all methods": {"on_each_member's_sign": {"agree": 2, "disagree": 0}, "on_each_pair's_order": {"agree": 1, "disagree": 0}}, "HSE06-D3(BJ) against r²SCAN+rVV10": {"on_each_member's_sign": {"agree": 2, "disagree": 0}, "on_each_pair's_order": {"agree": 1, "disagree": 0}, "mean_difference": 0.015, "mean_absolute_difference_as_percent_of_the_mean_size": 1.0, "mean_absolute_difference_in_changes_between_members_as_percent_of_their_mean_size": 9.1}, "rev-vdW-DF2 against r²SCAN+rVV10": {"on_each_member's_sign": {"agree": 2, "disagree": 0}, "on_each_pair's_order": {"agree": 1, "disagree": 0}, "mean_difference": 0.05, "mean_absolute_difference_as_percent_of_the_mean_size": 3.4, "mean_absolute_difference_in_changes_between_members_as_percent_of_their_mean_size": 12.1}, "CCSD(T) on a cluster against r²SCAN+rVV10": {"on_each_member's_sign": {"agree": 2, "disagree": 0}, "on_each_pair's_order": {"agree": 1, "disagree": 0}, "mean_difference": 0.12, "mean_absolute_difference_as_percent_of_the_mean_size": 8.2, "mean_absolute_difference_in_changes_between_members_as_percent_of_their_mean_size": 6.1}, "RPBE against r²SCAN+rVV10": {"on_each_member's_sign": {"agree": 2, "disagree": 0}, "on_each_pair's_order": {"agree": 1, "disagree": 0}, "mean_difference": 0.315, "mean_absolute_difference_as_percent_of_the_mean_size": 21.6, "mean_absolute_difference_in_changes_between_members_as_percent_of_their_mean_size": 69.7}, "ωB97M-V on a cluster against r²SCAN+rVV10": {"on_each_member's_sign": {"agree": 2, "disagree": 0}, "on_each_pair's_order": {"agree": 1, "disagree": 0}, "mean_difference": 0.11, "mean_absolute_difference_as_percent_of_the_mean_size": 7.6, "mean_absolute_difference_in_changes_between_members_as_percent_of_their_mean_size": 0.0}}}, {"quantity": "the saddle's energy from the gas, in eV", "methods_and_checks": ["Plane-wave PAW DFT on slabs in the DFT code, with no zero-point terms. A learned potential proposed the structures, r²SCAN+rVV10 converged them, and any other method is a single point on those. This sort of step missed our check against measurements. Against 3 measured activation energies of hydrides' and HCl's sticking on Si(001) and Ge(001), with zero-point terms added and the lowest of our mechanisms for each, r²SCAN+rVV10 was off by 0.33 eV on average (98% of their mean size), and too low in each. On the same structures the error was 0.26 eV (77%) in HSE06-D3(BJ), 0.21 eV (62%) in rev-vdW-DF2, 0.19 eV (57%) in RPBE. An apparent activation energy of sticking is only a rough measure of the saddle's energy from the gas. RPBE has no dispersion term, so can put a state that dispersion binds, as it does a large adsorbed molecule, far too high. The methods' agreement is therefore also counted without it. A value “on a cluster” is a hybrid's on the slab, corrected to the named method on a cluster that is cut from it, and so isn't independent of that hybrid's."], "members": [{"member": "Ge, at two bonded surface atoms (bare Ge and bare Ge)", "r²SCAN+rVV10": 1.21, "CCSD(T) on a cluster": 1.29, "HSE06-D3(BJ)": 1.09, "rev-vdW-DF2": 1.33, "RPBE": 2.05, "ωB97M-V on a cluster": 1.25}, {"member": "Si, at two bonded surface atoms (bare Si and bare Si)", "r²SCAN+rVV10": 0.76, "CCSD(T) on a cluster": 0.94, "HSE06-D3(BJ)": 0.67, "rev-vdW-DF2": 0.84, "RPBE": 1.49, "ωB97M-V on a cluster": 0.83}], "agreement": {"margin": 0.03, "all methods but CCSD(T) on a cluster and RPBE and ωB97M-V on a cluster": {"on_each_member's_sign": {"agree": 2, "disagree": 0}, "on_each_pair's_order": {"agree": 1, "disagree": 0}}, "all methods": {"on_each_member's_sign": {"agree": 2, "disagree": 0}, "on_each_pair's_order": {"agree": 1, "disagree": 0}}, "HSE06-D3(BJ) against r²SCAN+rVV10": {"on_each_member's_sign": {"agree": 2, "disagree": 0}, "on_each_pair's_order": {"agree": 1, "disagree": 0}, "mean_difference": -0.105, "mean_absolute_difference_as_percent_of_the_mean_size": 10.7, "mean_absolute_difference_in_changes_between_members_as_percent_of_their_mean_size": 6.7}, "rev-vdW-DF2 against r²SCAN+rVV10": {"on_each_member's_sign": {"agree": 2, "disagree": 0}, "on_each_pair's_order": {"agree": 1, "disagree": 0}, "mean_difference": 0.1, "mean_absolute_difference_as_percent_of_the_mean_size": 10.2, "mean_absolute_difference_in_changes_between_members_as_percent_of_their_mean_size": 8.9}, "CCSD(T) on a cluster against r²SCAN+rVV10": {"on_each_member's_sign": {"agree": 2, "disagree": 0}, "on_each_pair's_order": {"agree": 1, "disagree": 0}, "mean_difference": 0.13, "mean_absolute_difference_as_percent_of_the_mean_size": 13.2, "mean_absolute_difference_in_changes_between_members_as_percent_of_their_mean_size": 22.2}, "RPBE against r²SCAN+rVV10": {"on_each_member's_sign": {"agree": 2, "disagree": 0}, "on_each_pair's_order": {"agree": 1, "disagree": 0}, "mean_difference": 0.785, "mean_absolute_difference_as_percent_of_the_mean_size": 79.7, "mean_absolute_difference_in_changes_between_members_as_percent_of_their_mean_size": 24.4}, "ωB97M-V on a cluster against r²SCAN+rVV10": {"on_each_member's_sign": {"agree": 2, "disagree": 0}, "on_each_pair's_order": {"agree": 1, "disagree": 0}, "mean_difference": 0.055, "mean_absolute_difference_as_percent_of_the_mean_size": 5.6, "mean_absolute_difference_in_changes_between_members_as_percent_of_their_mean_size": 6.7}}}, {"quantity": "the adsorption energy, in eV", "methods_and_checks": ["Plane-wave PAW DFT on slabs in the DFT code, with no zero-point terms. A learned potential proposed the structures, r²SCAN+rVV10 converged them, and any other method is a single point on those. This sort of step missed our check against measurements. Against 3 measured activation energies of hydrides' and HCl's sticking on Si(001) and Ge(001), with zero-point terms added and the lowest of our mechanisms for each, r²SCAN+rVV10 was off by 0.33 eV on average (98% of their mean size), and too low in each. On the same structures the error was 0.26 eV (77%) in HSE06-D3(BJ), 0.21 eV (62%) in rev-vdW-DF2, 0.19 eV (57%) in RPBE. An apparent activation energy of sticking is only a rough measure of the saddle's energy from the gas. RPBE has no dispersion term, so can put a state that dispersion binds, as it does a large adsorbed molecule, far too high. The methods' agreement is therefore also counted without it. A value “on a cluster” is a hybrid's on the slab, corrected to the named method on a cluster that is cut from it, and so isn't independent of that hybrid's."], "members": [{"member": "Ge, at two bonded surface atoms (bare Ge and bare Ge)", "r²SCAN+rVV10": -0.42, "CCSD(T) on a cluster": -0.44, "HSE06-D3(BJ)": -0.55, "rev-vdW-DF2": -0.36, "RPBE": 0.18, "ωB97M-V on a cluster": -0.49}, {"member": "Si, at two bonded surface atoms (bare Si and bare Si)", "r²SCAN+rVV10": -0.53, "CCSD(T) on a cluster": -0.48, "HSE06-D3(BJ)": -0.62, "rev-vdW-DF2": -0.48, "RPBE": 0.11, "ωB97M-V on a cluster": -0.57}], "agreement": {"margin": 0.03, "all methods but CCSD(T) on a cluster and RPBE and ωB97M-V on a cluster": {"on_each_member's_sign": {"agree": 2, "disagree": 0}, "on_each_pair's_order": {"agree": 1, "disagree": 0}}, "all methods": {"on_each_member's_sign": {"agree": 0, "disagree": 2}, "on_each_pair's_order": {"agree": 1, "disagree": 0}}, "HSE06-D3(BJ) against r²SCAN+rVV10": {"on_each_member's_sign": {"agree": 2, "disagree": 0}, "on_each_pair's_order": {"agree": 1, "disagree": 0}, "mean_difference": -0.11, "mean_absolute_difference_as_percent_of_the_mean_size": 23.2, "mean_absolute_difference_in_changes_between_members_as_percent_of_their_mean_size": 36.4}, "rev-vdW-DF2 against r²SCAN+rVV10": {"on_each_member's_sign": {"agree": 2, "disagree": 0}, "on_each_pair's_order": {"agree": 1, "disagree": 0}, "mean_difference": 0.055, "mean_absolute_difference_as_percent_of_the_mean_size": 11.6, "mean_absolute_difference_in_changes_between_members_as_percent_of_their_mean_size": 9.1}, "CCSD(T) on a cluster against r²SCAN+rVV10": {"on_each_member's_sign": {"agree": 2, "disagree": 0}, "on_each_pair's_order": {"agree": 1, "disagree": 0}, "mean_difference": 0.015, "mean_absolute_difference_as_percent_of_the_mean_size": 7.4, "mean_absolute_difference_in_changes_between_members_as_percent_of_their_mean_size": 63.6}, "RPBE against r²SCAN+rVV10": {"on_each_member's_sign": {"agree": 0, "disagree": 2}, "on_each_pair's_order": {"agree": 1, "disagree": 0}, "mean_difference": 0.62, "mean_absolute_difference_as_percent_of_the_mean_size": 130.5, "mean_absolute_difference_in_changes_between_members_as_percent_of_their_mean_size": 36.4}, "ωB97M-V on a cluster against r²SCAN+rVV10": {"on_each_member's_sign": {"agree": 2, "disagree": 0}, "on_each_pair's_order": {"agree": 1, "disagree": 0}, "mean_difference": -0.055, "mean_absolute_difference_as_percent_of_the_mean_size": 11.6, "mean_absolute_difference_in_changes_between_members_as_percent_of_their_mean_size": 27.3}}}, {"quantity": "the reaction energy, in eV", "methods_and_checks": ["Plane-wave PAW DFT on slabs in the DFT code, with no zero-point terms. A learned potential proposed the structures, r²SCAN+rVV10 converged them, and any other method is a single point on those. This sort of step missed our check against measurements. Against 3 measured activation energies of hydrides' and HCl's sticking on Si(001) and Ge(001), with zero-point terms added and the lowest of our mechanisms for each, r²SCAN+rVV10 was off by 0.33 eV on average (98% of their mean size), and too low in each. On the same structures the error was 0.26 eV (77%) in HSE06-D3(BJ), 0.21 eV (62%) in rev-vdW-DF2, 0.19 eV (57%) in RPBE. An apparent activation energy of sticking is only a rough measure of the saddle's energy from the gas. RPBE has no dispersion term, so can put a state that dispersion binds, as it does a large adsorbed molecule, far too high. The methods' agreement is therefore also counted without it. A value “on a cluster” is a hybrid's on the slab, corrected to the named method on a cluster that is cut from it, and so isn't independent of that hybrid's."], "members": [{"member": "Ge, at two bonded surface atoms (bare Ge and bare Ge)", "r²SCAN+rVV10": -1.51, "CCSD(T) on a cluster": -1.68, "HSE06-D3(BJ)": -1.69, "rev-vdW-DF2": -1.11, "RPBE": -0.47, "ωB97M-V on a cluster": -1.63}, {"member": "Si, at two bonded surface atoms (bare Si and bare Si)", "r²SCAN+rVV10": -2.33, "CCSD(T) on a cluster": -2.38, "HSE06-D3(BJ)": -2.46, "rev-vdW-DF2": -2.13, "RPBE": -1.43, "ωB97M-V on a cluster": -2.37}], "agreement": {"margin": 0.03, "all methods but CCSD(T) on a cluster and RPBE and ωB97M-V on a cluster": {"on_each_member's_sign": {"agree": 2, "disagree": 0}, "on_each_pair's_order": {"agree": 1, "disagree": 0}}, "all methods": {"on_each_member's_sign": {"agree": 2, "disagree": 0}, "on_each_pair's_order": {"agree": 1, "disagree": 0}}, "HSE06-D3(BJ) against r²SCAN+rVV10": {"on_each_member's_sign": {"agree": 2, "disagree": 0}, "on_each_pair's_order": {"agree": 1, "disagree": 0}, "mean_difference": -0.155, "mean_absolute_difference_as_percent_of_the_mean_size": 8.1, "mean_absolute_difference_in_changes_between_members_as_percent_of_their_mean_size": 6.1}, "rev-vdW-DF2 against r²SCAN+rVV10": {"on_each_member's_sign": {"agree": 2, "disagree": 0}, "on_each_pair's_order": {"agree": 1, "disagree": 0}, "mean_difference": 0.3, "mean_absolute_difference_as_percent_of_the_mean_size": 15.6, "mean_absolute_difference_in_changes_between_members_as_percent_of_their_mean_size": 24.4}, "CCSD(T) on a cluster against r²SCAN+rVV10": {"on_each_member's_sign": {"agree": 2, "disagree": 0}, "on_each_pair's_order": {"agree": 1, "disagree": 0}, "mean_difference": -0.11, "mean_absolute_difference_as_percent_of_the_mean_size": 5.7, "mean_absolute_difference_in_changes_between_members_as_percent_of_their_mean_size": 14.6}, "RPBE against r²SCAN+rVV10": {"on_each_member's_sign": {"agree": 2, "disagree": 0}, "on_each_pair's_order": {"agree": 1, "disagree": 0}, "mean_difference": 0.97, "mean_absolute_difference_as_percent_of_the_mean_size": 50.5, "mean_absolute_difference_in_changes_between_members_as_percent_of_their_mean_size": 17.1}, "ωB97M-V on a cluster against r²SCAN+rVV10": {"on_each_member's_sign": {"agree": 2, "disagree": 0}, "on_each_pair's_order": {"agree": 1, "disagree": 0}, "mean_difference": -0.08, "mean_absolute_difference_as_percent_of_the_mean_size": 4.2, "mean_absolute_difference_in_changes_between_members_as_percent_of_their_mean_size": 9.8}}}]}